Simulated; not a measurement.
{"formula": "C13H8Br2ClNO", "space_group": "P-1", "property": "orbital make-up of the electronic states", "method": {"name": "r²SCAN+rVV10, with Löwdin's projections of the states", "program": "our DFT code", "known_error": "In our tests on 61 crystals, our DFT code and VASP agreed within 0.05 eV on a centre and 1 point on a share nine times in ten, but another choice of orbitals often changes a share by 10 to 60% of itself, and typically moves a centre by 0.1 eV, or by 0.3 for an early metal's d and 0.7 for a metal's p."}, "notes": ["Our DFT code projects the states on free atoms' orbitals, made orthogonal by Löwdin's method, and our own script averages over energy, so counts and shares are approximate.", "A shell's centre is the mean energy of the middle 80% of its filled states, over all its element's atoms, and its marks are the means around their 10% and 90% points. Its count includes its share of the bonds, so a formally empty shell has one too.", "Energies are from the valence-band top, and states are counted down to −12 eV. A shell may have gaps between its marks, so its centre is a mean and needn't be a level. Weight in a distant band can pull a mark far out, and the centre too.", "The shares of the highest filled and the lowest empty state are means over any states that are degenerate with them. Those within 0.3 eV can differ, since a flatter band nearby can outweigh that state.", "The rest of the states lies in shells that aren't named, such as most elements' outer s, or in no orbital, as between the atoms.", "These states are calculated without spin–orbit coupling, which would split Br 4p.", "The remaining notes are on the crystal's structure and ground state.", "In a crystal of molecules, the gap in r²SCAN+rVV10 was typically 35 to 45% narrower than by G₀W₀ in our tests."], "caution": "Some of these results are doubtful; see the notes after them.", "structure": {"cell": {"a": 7.776, "b": 8.374, "c": 10.878, "alpha": 86.63, "beta": 74.21, "gamma": 65.13}, "sites": [["C", "2i", 0.0132, 0.1038, 0.159], ["C", "2i", 0.0363, 0.6615, 0.6509], ["C", "2i", 0.0728, 0.1577, 0.356], ["C", "2i", 0.0959, 0.0409, 0.2594], ["C", "2i", 0.0928, 0.7157, 0.8461], ["C", "2i", 0.1182, 0.5969, 0.7517], ["C", "2i", 0.2748, 0.9467, 0.4694], ["C", "2i", 0.318, 0.0329, 0.6691], ["C", "2i", 0.3581, 0.9007, 0.5764], ["C", "2i", 0.4103, 0.9826, 0.7681], ["C", "2i", 0.4374, 0.3196, 0.3104], ["C", "2i", 0.4708, 0.1917, 0.2195], ["C", "2i", 0.4824, 0.725, 0.5873], ["H", "2i", 0.0324, 0.0113, 0.0856], ["H", "2i", 0.0542, 0.5709, 0.5763], ["H", "2i", 0.1773, 0.8999, 0.2613], ["H", "2i", 0.1527, 0.2023, 0.5818], ["H", "2i", 0.198, 0.4564, 0.7568], ["H", "2i", 0.3218, 0.8401, 0.3974], ["H", "2i", 0.4025, 0.2279, 0.1416], ["H", "2i", 0.514, 0.6257, 0.5148], ["O", "2i", 0.1997, 0.2001, 0.6616], ["N", "2i", 0.1529, 0.1067, 0.46], ["Br", "2i", 0.203, 0.632, 0.9857], ["Br", "2i", 0.3731, 0.1628, 0.8825], ["Cl", "2i", 0.2897, 0.5387, 0.2941]], "relaxed_in": "r²SCAN+rVV10", "starting_structure": "a measured one from the Crystallography Open Database"}, "values": {"filled_shells": {"C 2p": {"electrons_per_atom": 2.6, "centre_eV": -5.13, "lower_mark_eV": -9.5, "upper_mark_eV": -1.1}, "H 1s": {"electrons_per_atom": 0.6, "centre_eV": -6.3, "lower_mark_eV": -10.1, "upper_mark_eV": -3.3}, "O 2p": {"electrons_per_atom": 4.6, "centre_eV": -4.99, "lower_mark_eV": -9.3, "upper_mark_eV": -1.3}, "N 2p": {"electrons_per_atom": 3.5, "centre_eV": -4.3, "lower_mark_eV": -9.2, "upper_mark_eV": -1.2}, "Br 4p": {"electrons_per_atom": 5.0, "centre_eV": -2.55, "lower_mark_eV": -5.7, "upper_mark_eV": -1.1}, "Cl 3p": {"electrons_per_atom": 5.1, "centre_eV": -3.55, "lower_mark_eV": -6.8, "upper_mark_eV": -1.9}}, "shares_within_0.3_eV_of_the_valence_band_top_percent": {"C 2p": 63, "O 2p": 12, "Br 4p": 11, "Cl 3p": 7, "N 2p": 6, "the rest": 1}, "shares_within_0.3_eV_of_the_conduction_band_bottom_percent": {"C 2p": 76, "N 2p": 16, "Br 4p": 2, "O 2p": 2, "the rest": 3}, "shares_of_the_highest_filled_state_percent": {"C 2p": 64, "O 2p": 12, "Br 4p": 10, "Cl 3p": 7, "N 2p": 6, "the rest": 1}, "shares_of_the_lowest_empty_state_percent": {"C 2p": 75, "N 2p": 17, "Br 4p": 3, "O 2p": 2, "the rest": 3}}, "ground_state": {"method": "r²SCAN+rVV10", "program": "our DFT code", "energy_above_hull_meV_per_atom": 295, "magnetic_order": "none"}, "notes_on_the_results": {"notes": ["What a shell has below the lowest energy that is counted, as in the 2s bands of N, O and F, is left out, so its count can be short. That limit may run through a band here, so the marks and centres of H 1s may depend on it."]}, "run_times": {"this_property": ["Our DFT code, r²SCAN+rVV10 single point with density of states (52 atoms, 48 k-points, 384-point k-mesh for the density of states): 2.1 min on 16 vCPUs (AMD EPYC)."]}}